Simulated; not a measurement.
{"formula": "KAu", "space_group": "Pm-3m", "property": "plasma frequency and Fermi velocity", "method": {"name": "r²SCAN", "program": "The DFT code and BoltzTraP2 26.3.1", "known_error": "In our tests on 28 metals, its plasma frequencies missed the measured ones by 13% in the median and were mostly too high, most of all in the magnets Fe and FeSn, at 1.7 and 2.6 times the measured."}, "caution": "Some of these results are doubtful; see the notes after them.", "structure": {"cell": {"a": 3.925}, "sites": [["K", "1a", 0, 0, 0], ["Au", "1b", 0.5, 0.5, 0.5]], "relaxed_in": "r²SCAN", "starting_structure": "a calculated one, made by putting other elements into a structure from the Materials Project or the Crystallography Open Database and relaxing it with the learned potential PET-OMat"}, "values": {"plasma_frequency_eV": null, "rms_fermi_velocity_1e5_m_per_s": null, "resistivity_times_mean_free_path_1e-16_ohm_m2": null}, "ground_state": {"method": "r²SCAN", "program": "dft", "energy_above_hull_meV_per_atom": 32, "magnetic_order": "none"}, "notes_on_the_results": {"notes": ["BoltzTraP2 interpolated the bands from 330 irreducible k-points. The sums over the Fermi surface are at 300 K, without spin–orbit coupling. The plasma frequency is Drude's, unscreened. All electrons are taken to have one mean free path λ, which isn't calculated. Correlations that make electrons heavier are left out. The figures below failed a check, so they are only a guide, and aren't given as values.", "The plasma frequency is 0.45 eV in all directions. The root-mean-square velocity is 3.51 × 10⁵ m/s. On their own k-mesh, these sums have 0.019 states per eV and atom at the Fermi level.", "The resistivity times λ is 956 × 10⁻¹⁶ Ω m² in all directions.", "With under 0.02 states per eV and atom at the Fermi level the sums are unsure, since the k-meshes may miss or misjudge such small pockets of carriers.", "The remaining notes are on the crystal's structure and ground state.", "The crystal lies 32 meV per atom above another structure of this formula, one from Alexandria in space group Cmcm.", "The ground state's bands, in r²SCAN, touch or overlap only slightly, and that functional can close a real gap."]}, "run_times": {"this_property": ["r²SCAN single point with band energies, 5 runs (2 atoms, 686 k-points): from 8 s to 12 s (both of those: bands at 320 k-points) on 4 vCPUs (Intel Xeon), summing to 54 s.", "BoltzTraP2, band interpolation and Boltzmann transport, 3 runs (2 atoms, 2 bands): from 3 s (60 irreducible k-points) to 6 s (330 irreducible k-points) on 4 vCPUs (Intel Xeon), summing to 12 s.", "Together these used 4.4 vCPU-minutes."]}}